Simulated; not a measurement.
{"formula": "C8H12CuN6O4", "space_group": "P-1", "property": "Bader charges", "method": {"name": "r²SCAN+rVV10, with Bader's analysis of the density", "program": "our DFT code", "known_error": "In our tests on over 100 crystals, our DFT code's and VASP's mean charges of an element differed by 0.01 e in the median, and by about 0.3 e at most, in perchlorates, where our DFT code's match a calculation with all the electrons."}, "notes": ["Sites are numbered by element in the order of the structure's list, and are given only where an element's atoms differ by 0.05 e or more.", "A Bader charge is not an oxidation state: in a salt it's usually smaller, and in an alloy it also counts how the atoms share the space.", "Our own script averages the atoms' charges, and gives any maximum of the density on a bond between two like atoms of a non-metal or metalloid to those atoms.", "The remaining notes are on the crystal's structure and ground state.", "Without a U, the gap in r²SCAN+rVV10 of a compound with moments on an open d shell can be several times too narrow.", "r²SCAN+rVV10 can choose the wrong magnetic order, or give one to a crystal that really has none."], "caution": "The crystal's structure or ground state is in some doubt; see the notes after the results.", "structure": {"cell": {"a": 7.758, "b": 8.122, "c": 9.757, "alpha": 83.43, "beta": 77.97, "gamma": 78.54}, "sites": [["Cu", "2i", 0.1849, 0.4224, 0.365], ["C", "2i", 0.0718, 0.4045, 0.8133], ["C", "2i", 0.0833, 0.7308, 0.011], ["C", "2i", 0.1936, 0.6481, 0.0986], ["C", "2i", 0.207, 0.1299, 0.5843], ["C", "2i", 0.2463, 0.2399, 0.9864], ["C", "2i", 0.32, 0.0461, 0.6694], ["C", "2i", 0.3767, 0.9201, 0.2931], ["C", "2i", 0.4403, 0.2501, 0.5416], ["O", "2i", 0.0089, 0.8114, 0.6932], ["O", "2i", 0.0638, 0.6218, 0.5499], ["O", "2i", 0.4187, 0.5056, 0.3082], ["O", "2i", 0.4982, 0.2985, 0.1804], ["N", "2i", 0.0839, 0.3045, 0.9316], ["N", "2i", 0.0954, 0.5638, 0.2086], ["N", "2i", 0.1179, 0.7379, 0.5999], ["N", "2i", 0.2838, 0.257, 0.5042], ["N", "2i", 0.4596, 0.5801, 0.7788], ["N", "2i", 0.4666, 0.1245, 0.6414], ["H", "2i", 0.0784, 0.1062, 0.5758], ["H", "2i", 0.1077, 0.8049, 0.9125], ["H", "2i", 0.185, 0.4513, 0.7485], ["H", "2i", 0.2192, 0.251, 0.0992], ["H", "2i", 0.294, 0.1078, 0.9647], ["H", "2i", 0.2737, 0.8528, 0.3526], ["H", "2i", 0.3132, 0.937, 0.7427], ["H", "2i", 0.3353, 0.6413, 0.0877], ["H", "2i", 0.3283, 0.0552, 0.2935], ["H", "2i", 0.347, 0.3149, 0.936], ["H", "2i", 0.4104, 0.8836, 0.1853], ["H", "2i", 0.4634, 0.6698, 0.5006]], "relaxed_in": "r²SCAN+rVV10", "starting_structure": "a measured one from the Crystallography Open Database"}, "values": {"mean_charges_e": {"Cu": 1.14, "C": 0.55, "O": -0.62, "N": -0.71, "H": 0.1}, "charges_of_unlike_sites_e": {"C1": 1.08, "C2": 0.37, "C3": 0.44, "C4": 0.44, "C5": 0.33, "C6": 0.36, "C7": 0.33, "C8": 1.08, "O1": -0.58, "O2": -0.66, "O3": -0.64, "O4": -0.59, "N1": -1.35, "N2": -1.3, "N3": 0.51, "N4": -1.31, "N5": 0.51, "N6": -1.35, "H1": 0.11, "H2": 0.13, "H3": 0.15, "H4": 0.1, "H5": 0.04, "H6": 0.08, "H7": 0.14, "H8": 0.1, "H9": 0.09, "H10": 0.07, "H11": 0.04, "H12": 0.17}, "mean_basin_volumes_Å3": {"Cu": 10.8, "C": 9.7, "O": 14.4, "N": 11.7, "H": 6.0}}, "ground_state": {"method": "r²SCAN+rVV10", "program": "our DFT code", "energy_above_hull_meV_per_atom": 384, "magnetic_order": "ferromagnetic", "kind_of_order_is_decided_in_this_method": false}, "notes_on_the_results": {"notes": ["The basins leave out 2% of the cell, where the density is under 0.001 electrons per bohr³.", "The remaining notes are on the crystal's structure and ground state.", "Its volume ends 8% smaller than in the measured structure from which it began. The calculation leaves out thermal and zero-point expansion.", "The magnetic order is undecided, since the lowest states are too close to rank with confidence.", "The gap depends on the order: in r²SCAN+rVV10 and on the same k-points, another state, with opposed spins and no net moment, has a gap that is 0.09 eV wider."]}, "run_times": {"this_property": ["Our DFT code, r²SCAN+rVV10 single point with Bader charges (62 atoms, 90 k-points, spin-polarised): 83 s on 16 vCPUs (AMD EPYC)."]}}